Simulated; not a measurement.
{"formula": "Sb2S3", "space_group": "Pnma", "property": "point defect", "of": {"defect": "S on Sb's site", "site": ["Sb", "4c", 0.029, 0.25, 0.1734]}, "method": {"name": "DD-RSH-CAM supercell at one k-point, with the atoms relaxed from where r²SCAN+rVV10 left them after a search in PBEsol, and corrected for its size, with r²SCAN+rVV10's changes of energy in a larger supercell of 120 atoms", "program": "VASP 6.6.1, with our DFT code for the band gap and the permittivities, and pydefect 0.10.1 for the correction", "known_error": "This sort of defect wasn't checked systematically, but donors' levels deeper than 0.1 eV were 0.4 eV from measured ones on average, and anion vacancies' 0.2 eV; those tests had no larger supercell and no relaxation in the hybrid."}, "notes": ["Only the nearest neighbours are listed, so longer bonds may be left out. An element's sites are numbered in the order in which the structure lists them.", "The remaining notes are on the crystal's structure and ground state.", "The gap in r²SCAN+rVV10 is typically 20 to 30% too narrow, by our tests."], "caution": "The crystal's structure or ground state is in some doubt; see the notes after the results.", "values": {"host_band_gap_eV": 1.75}, "structure": {"cell": {"a": 11.472, "b": 3.841, "c": 11.215}, "sites": [["Sb", "4c", 0.029, 0.25, 0.1734], ["Sb", "4c", 0.3525, 0.25, 0.9652], ["S", "4c", 0.0496, 0.25, 0.6224], ["S", "4c", 0.2048, 0.25, 0.3092], ["S", "4c", 0.376, 0.25, 0.5607]], "relaxed_in": "r²SCAN+rVV10", "starting_structure": "a measured one from the Crystallography Open Database"}, "ground_state": {"method": "r²SCAN+rVV10", "program": "our DFT code", "energy_above_hull_meV_per_atom": 0, "magnetic_order": "none"}, "notes_on_the_results": {"notes": ["Charges from +1 to −1 were calculated, in a supercell of 60 atoms whose images lie 11.2 Å apart. There, at one mean-value k-point, away from Γ, VASP relaxed 24 defect structures with PBEsol, and then, with r²SCAN+rVV10, the best at each charge that the defect held. A relaxation stops, often at its first step in the second functional, once it is predicted to gain under 4 meV more in the first or 8 meV in the second, and that gain is counted. One that runs out of steps may have up to 50 meV left. The size correction (after Kumagai and Oba) uses a static permittivity of 11 to 124 by axis. Each of two sites of Sb had its own search through the charges. The numbers here are for the site Sb1, on which the defect costs least in r²SCAN+rVV10, to within 0.05 eV, at a charge of −1.", "VASP then relaxed the perfect cell and three of the defect's structures in DD-RSH-CAM, on the same lattice but without dispersion forces. The perfect cell's atoms moved by up to 0.06 Å, which gained 0.57 eV, and the defect's structures were given the same moves beforehand. The valence-band top is the perfect cell's highest level, moved by r²SCAN's step from its k-point to the true top. The gap of 1.75 eV is DD-RSH-CAM's by our DFT code on r²SCAN's structure, less the 0.04 eV by which relaxing narrowed it at the cell's k-point. These values leave out spin–orbit coupling, which narrows the ground state's gap by 0.05 eV. DD-RSH-CAM's share of exact exchange falls from 100% at short range to 9% at long range, which is the inverse of the crystal's electronic permittivity, and is half way between at 0.4 Å.", "With r²SCAN+rVV10, VASP also relaxed the states that are stable or nearly so in a larger supercell, of 120 atoms whose images lie 16.0 Å apart, and corrected them likewise. That changed their energies by −0.01 eV at +1, −0.01 eV at 0 and +0.01 eV at −1. DD-RSH-CAM wasn't run in that cell, and its energies at those charges are given the same changes.", "As the Fermi level rises through the gap, the defect's charge goes from +1 to −1. (+1/−1) lies 0.58 eV above the valence-band top and 1.17 eV below the conduction-band bottom. It takes more than one electron at once (negative U), and there the charge 0 lies 0.12 eV higher.", "Counting from the valence-band top, the study from r²SCAN+rVV10's energies, in HSE06's gap of 1.8 eV, has (+1/−1) at 0.58 eV. That puts (+1/−1) 1.25 eV below HSE06's conduction-band bottom.", "At a charge of +1, it has 3 S at 2.05 Å, where Sb had 3 S at 2.47 to 2.51 Å, and lies 0.6 Å off the site. At a charge of −1, it has 2 S at 2.03 Å, where Sb had 3 S at 2.47 to 2.51 Å (of which 1 S is now 3.32 Å away), and lies 0.8 Å off the site.", "The defect's own relaxation in DD-RSH-CAM gained 0.07 eV at +1, 0.10 eV at 0 and 0.10 eV at −1.", "The following capture's numbers are only for information, and aren't settled, since one of its two states isn't counted as stable. At a charge of +1 the defect can capture an electron from the conduction-band bottom, which frees 1.05 eV. The atoms then move, by 9.7 amu^½ Å in mass-weighted distance, and give 1.25 eV to phonons, which is more than that, so it gives off no light. Of that relaxation, 0.12 eV is the correction for the cell's size, mostly for the ions' polarisation beyond it. The motion and its forces are only those within the cell. By the forces that set off that motion, the phonons' mean energy is 10 meV, and so the Huang–Rhys factor is 130. The two states' parabolas cross 0.01 eV up, which is the classical barrier to capture without light. Any error in DD-RSH-CAM's gap passes into these energies. This capture is at the level (+1/0), 0.70 eV above the valence-band top and 1.05 eV below the conduction-band bottom. That isn't among the levels above, since the state at a charge of 0 misses being stable by 0.12 eV where it comes nearest. In that state, with one unpaired electron and 54% of the atoms' spin on two S, it has 2 S at 1.97 to 2.00 Å, where Sb had 3 S at 2.47 to 2.51 Å (of which 1 S is now 3.26 Å away), and lies 0.8 Å off the site.", "The levels on the other site are only for information, and are from r²SCAN+rVV10's energies in the first supercell, counted from HSE06's valence-band top. On Sb2 it costs 0.33 eV more in mid-gap, and has (+1/−1) at 0.70 eV.", "The remaining notes are on the crystal's structure and ground state.", "Only estimates put some other structures of this formula higher, so one may still be lower. They rest partly on a stored DFT result in ABINIT's r²SCAN, shifted by a fit to the scale of our DFT code's r²SCAN+rVV10, and partly on a structure that a learned potential relaxed, and DFT didn't."]}, "run_times": {"this_property": ["Our DFT code, r²SCAN DFPT permittivity and Born charges with their ground state (20 atoms, 32 k-points, further k-points of its own for the field's response): 79 s on 16 vCPUs (AMD EPYC).", "Our DFT code, RPA@r²SCAN dielectric matrix at one q-point with its ground state (20 atoms, 2 k-points, 2,061 empty bands, 150 eV screening cutoff): 2.0 min on 16 vCPUs (Intel Xeon).", "Our DFT code, DD-RSH-CAM single point (20 atoms, 32 k-points): 63 s on 32 vCPUs (AMD EPYC).", "Our DFT code, DD-RSH-CAM's screened stand-in single point with band energies (20 atoms, 32 k-points, bands at 1 k-point): 82 s on 32 vCPUs (AMD EPYC).", "Our DFT code, r²SCAN single point, 2 runs (20 atoms): 10 s (20 k-points) and 14 s (90 k-points) on 4 vCPUs.", "Our DFT code, r²SCAN single point with band energies, 6 runs (20 atoms): from 13 s (48 k-points, bands at 4 k-points) to 35 s (20 k-points, bands at 16 k-points) on 4 vCPUs, summing to 2.1 min.", "Our DFT code, HSE06 single point with band energies (20 atoms, 32 k-points, bands at 2 k-points): 1.9 min on 32 vCPUs (AMD EPYC).", "Our DFT code, r²SCAN DFPT Γ-point phonons, permittivity and Born charges with their ground state (20 atoms, 32 k-points, further k-points of its own for the field's response): 2.3 min on 16 vCPUs (AMD EPYC).", "Our DFT code, r²SCAN DFPT Γ-point phonons with their ground state (20 atoms, 126 k-points): 2.0 min on 16 vCPUs (AMD EPYC).", "pydefect, finite-size charge corrections, 33 runs: 2 to 5 s each on 4 vCPUs, summing to 95 s.", "Its runs, timed or not, include those on the perfect crystal, and the semilocal search for the defect's structures."]}}